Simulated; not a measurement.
{"formula": "CsPbBiI6", "space_group": "P312", "property": "band gap", "method": {"name": "HSE06, without phonons or spin–orbit coupling, but for the values that name the coupling", "program": "dft", "known_error": "In our tests on ten halides of Tl or Pb, HSE06 without spin–orbit coupling missed the measured gap by 0.3 eV on average, either way."}, "notes": ["HSE06's band edges were sought on its k-mesh, at points where the ground state's bands lie at or near their edges, and where its own levels pointed to a narrower gap. So a place that symmetry doesn't fix is usually taken from those bands, and is only rough.", "The change that spin–orbit coupling makes to the gap is from HSE06 made self-consistent with it.", "In our tests on five halides of Tl or Pb, HSE06's gap with the coupling was 0.4 to 1.0 eV narrower than the measured one.", "Coordinates of k are in the reciprocal axes of the conventional cell."], "structure": {"cell": {"a": 8.166, "c": 7.883}, "sites": [["Cs", "1a", 0, 0, 0], ["Pb", "1d", "1/3", "2/3", 0.5], ["Bi", "1f", "2/3", "1/3", 0.5], ["I", "6l", 0.3893, 0.0122, 0.7373]], "relaxed_in": "r²SCAN+rVV10", "starting_structure": "a calculated one from the Alexandria database"}, "values": {"band_gap_eV": 3.25, "gap_type": "indirect, but nearly direct", "valence_top_at": "near k = (0.34, 0.33, 0.35)", "conduction_bottom_at": "A", "least_direct_gap_eV": 3.27, "least_direct_gap_at": "near k = (0.33, 0.33, 0.26)", "band_gap_with_spin_orbit_eV": 2.14, "gap_type_with_spin_orbit": "indirect", "least_direct_gap_with_spin_orbit_eV": 2.24}, "ground_state": {"method": "r²SCAN+rVV10", "program": "dft", "energy_above_hull_meV_per_atom": 57, "band_gap_eV": 2.83, "band_gap_with_spin_orbit_eV": 1.79, "magnetic_order": "none"}, "run_times": {"this_property": ["HSE06 single point with band energies, 2 runs (9 atoms): 32 s (12 k-points, bands at 5 k-points) and 91 s (3×3×3 k-mesh, bands at 6 k-points) on 16 vCPUs (Intel Xeon).", "HSE06+SOC single point with band energies (9 atoms, 12 k-points, bands at 5 k-points): 2.6 min on 32 vCPUs (Intel Xeon).", "Together these used 1.9 vCPU-hours."]}}